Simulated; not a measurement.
{"formula": "BeSnP2", "space_group": "I-42d", "property": "point defect", "of": {"defect": "Al on Be's site"}, "method": {"name": "HSE06 supercell at one k-point, with the atoms held where r²SCAN left them after a search in PBEsol, and corrected for its size", "program": "VASP 6.6.1, with our DFT code for the band gap and the permittivities, and pydefect 0.10.1 for the correction", "known_error": "Twenty donors' levels were 0.13 eV from measured ones on average, but the eight deeper than 0.1 eV were 0.3 off and the worst 1.2."}, "notes": ["Charges from +1 to −1 were calculated, in a supercell of 48 atoms whose images lie 10.1 Å apart. There, at one mean-value k-point, away from Γ, VASP relaxed eight defect structures with PBEsol, and then, with r²SCAN, the best at each charge that the defect held. A relaxation stops, often at its first step in the second functional, once it is predicted to gain under 4 meV more in the first or 8 meV in the second, and that gain is counted. One that runs out of steps may have up to 50 meV left. The size correction (after Kumagai and Oba) uses a static permittivity of 11.7 to 11.8 by axis.", "Only the nearest neighbours are listed, so longer bonds may be left out.", "A shallow level's depth isn't the hybrid's own, since the model takes its mass and permittivity from the study in r²SCAN.", "The remaining notes are on the crystal's structure and ground state.", "The gap in r²SCAN is typically 20 to 30% too narrow, by our tests."], "caution": "Some of these results are doubtful; see the notes after them.", "structure": {"cell": {"a": 5.408, "c": 10.874}, "sites": [["Be", "4a", 0, 0, 0], ["Sn", "4b", 0, 0, 0.5], ["P", "8d", 0.1986, 0.25, 0.125]], "relaxed_in": "r²SCAN", "starting_structure": "a calculated one from the Materials Project"}, "values": {"host_band_gap_eV": 1.64, "stable_charges": [1, 0], "transition_levels": [{"charges": "+1/0", "above_valence_band_eV": 1.61, "below_conduction_band_eV": 0.04, "kind": "shallow donor"}]}, "ground_state": {"method": "r²SCAN", "program": "our DFT code", "energy_above_hull_meV_per_atom": 5, "magnetic_order": "none"}, "notes_on_the_results": {"notes": ["VASP then ran HSE06 on two of the defect's structures and on the perfect cell, with the atoms held. Those are the states that were stable in r²SCAN or might become so, and the hybrid hasn't tested any other charge. The valence-band top is the perfect cell's highest level, moved by r²SCAN's step from its k-point to the true top, and the gap of 1.6 eV is HSE06's by our DFT code. These values leave out spin–orbit coupling, which narrows the ground state's gap by 0.03 eV.", "As the Fermi level rises through the gap, the defect's charge goes from +1 to 0. (+1/0) is shallow: no deeper state of its electron was found, and a hydrogen-like model with a calculated band mass of 0.35 free-electron masses binds it by roughly 0.035 eV. No negative state was found to be stable in the gap.", "Counting from the valence-band top, the study from r²SCAN's energies, in the same gap, has (+1/0) shallow, about 0.035 eV from the conduction-band bottom by a hydrogen-like model.", "At a charge of +1, it has 4 P at 2.34 Å, where Be had 4 P at 2.20 Å.", "In HSE06 some of the charge is in a band at a charge of 0, so that state is left out.", "At a charge of −1 the extra electrons spread widely from each of the search's usual starting structures that settled in PBEsol, whose conduction band lies too low. So three distorted starting structures were relaxed again at a k-point where that band lies 0.67 eV higher. None gave a settled structure with those electrons localised in the gap. A DX centre isn't ruled out.", "These further numbers aren't settled. A state at a charge of 0 isn't counted, since some of the charge is in a band. If it is counted, then by HSE06's own states, at +1 and 0, (+1/0) lies 0.24 eV below the conduction-band bottom. The energy of so spread an electron depends on the cell. At its one k-point, the perfect crystal's lowest empty level lies 0.11 eV above the conduction-band bottom, and the electron gains up to 0.14 eV by exchange with itself."]}, "run_times": {"this_property": ["Our DFT code, r²SCAN single point (8 atoms, 75 k-points): 6 s on 4 vCPUs (Intel Xeon Platinum 8488C).", "Our DFT code, HSE06 single point with band energies (8 atoms, 5×5×5 k-mesh, bands at 3 k-points): 62 s on 16 vCPUs (AMD EPYC).", "Our DFT code, r²SCAN single point with band energies (8 atoms, 147 k-points, bands at 4 k-points): 7 s on 4 vCPUs (AMD EPYC).", "Our DFT code, r²SCAN DFPT Γ-point phonons, permittivity and Born charges with their ground state (8 atoms, 147 k-points, 8×8×8 k-mesh for the density and further k-points of its own for the field's response): 29 s on 16 vCPUs (AMD EPYC).", "pydefect, finite-size charge corrections, 8 runs: 2 to 3 s each on 4 vCPUs, summing to 17 s.", "Its runs, timed or not, include those on the perfect crystal, and the semilocal search for the defect's structures."]}}